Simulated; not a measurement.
{"formula": "SrCo2Zn9", "space_group": "I4_1/amd", "property": "Bader charges", "method": {"name": "r²SCAN, with Bader's analysis of the density", "program": "our DFT code", "known_error": "In our tests on over 100 crystals, our DFT code's and VASP's mean charges of an element differed by 0.01 e in the median, and by about 0.3 e at most, in perchlorates, where our DFT code's match a calculation with all the electrons."}, "notes": ["Sites are numbered by element in the order of the structure's list, and are given only where an element's atoms differ by 0.05 e or more.", "A Bader charge is not an oxidation state: in a salt it's usually smaller, and in an alloy it also counts how the atoms share the space.", "Our own script averages the atoms' charges, and gives any maximum of the density on a bond between two like atoms of a non-metal or metalloid to those atoms.", "Electrons between the atoms, as in an electride, count as an atom's unless the density has a maximum there.", "The remaining notes are on the crystal's structure and ground state.", "r²SCAN puts the magnetic metals Cr, Fe and Co too low in energy beside many of their compounds, so one that has been made can seem unstable, most of all where that element is among its competing phases.", "r²SCAN can give a metal moments that are too large, or that the real one lacks, and can choose the wrong order."], "values": {"mean_charges_e": {"Sr": 1.36, "Co": -0.28, "Zn": -0.09}, "charges_of_unlike_sites_e": {"Zn1": 0.07, "Zn2": -0.11}, "mean_basin_volumes_Å3": {"Sr": 18.2, "Co": 14.3, "Zn": 15.3}}, "structure": {"origin_choice": 2, "cell": {"a": 10.456, "c": 6.761}, "sites": [["Sr", "4a", 0, 0.75, 0.125], ["Co", "8d", 0, 0, 0.5], ["Zn", "4b", 0, 0.25, 0.375], ["Zn", "32i", 0.123, 0.0435, 0.1934]], "relaxed_in": "r²SCAN", "starting_structure": "a calculated one from the Alexandria database"}, "ground_state": {"method": "r²SCAN", "program": "our DFT code", "energy_above_hull_meV_per_atom": 65, "magnetic_order": "antiferromagnetic"}, "run_times": {"this_property": ["Our DFT code, r²SCAN single point with Bader charges (24 atoms, 256 k-points, spin-polarised): 3.3 min on 16 vCPUs (Intel Xeon)."]}}